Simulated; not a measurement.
{"formula": "CH4N3Rb", "space_group": "Pnma", "property": "electric field gradients and quadrupole couplings", "method": {"name": "r²SCAN+rVV10", "program": "dft", "known_error": "In our tests on 74 crystals, 83 quadrupole couplings of various elements lay typically 10% from the measured ones, and within 25% four times in five, though small ones can be far off."}, "notes": ["The gradients are for atoms at rest. Vzz is the tensor's principal value of largest size. A coupling is the size of eQVzz/h, for the isotope's tabulated quadrupole moment Q (Stone, IAEA, INDC(NDS)-0833, 2021). A site's number counts its element's sites in the structure's order.", "Our tests had no ²H, and no ¹⁴N in a molecule. Where water or a CH₃, NH₃ or NH₄ group turns, a measured coupling is an average, and can be far smaller.", "The remaining notes are on the crystal's structure and ground state.", "The gap in r²SCAN+rVV10 is typically 20 to 30% too narrow, by our tests."], "structure": {"cell": {"a": 6.871, "b": 6.976, "c": 7.408}, "sites": [["Rb", "4c", 0.0261, 0.25, 0.074], ["C", "4c", 0.1424, 0.25, 0.6275], ["N", "4c", 0.0198, 0.25, 0.48], ["N", "8d", 0.1969, 0.0765, 0.6861], ["H", "8d", 0.0476, 0.6262, 0.56], ["H", "8d", 0.2031, 0.593, 0.2866]], "relaxed_in": "r²SCAN+rVV10", "starting_structure": "a measured one from the Crystallography Open Database"}, "values": {"sites": {"Rb": {"Vzz_1e21_V_per_m2": -1.87, "asymmetry": 0.51, "isotope": "87Rb", "quadrupole_coupling_size_MHz": 6.05, "highest_NQR_line_MHz": 3.15}, "C": {"Vzz_1e21_V_per_m2": 2.95, "asymmetry": 0.54}, "N1": {"Vzz_1e21_V_per_m2": -7.76, "asymmetry": 0.3, "Vzz_axis": "at 83° to the line to its nearest atom, an H", "isotope": "14N", "quadrupole_coupling_size_MHz": 3.83, "highest_NQR_line_MHz": 3.16}, "N2": {"Vzz_1e21_V_per_m2": 6.0, "asymmetry": 0.05, "Vzz_axis": "at 37° to the line to its nearest atom, an H", "isotope": "14N", "quadrupole_coupling_size_MHz": 2.97, "highest_NQR_line_MHz": 2.26}, "H1": {"Vzz_1e21_V_per_m2": 2.97, "asymmetry": 0.2, "isotope": "2H", "quadrupole_coupling_size_MHz": 0.205, "highest_NQR_line_MHz": 0.164}, "H2": {"Vzz_1e21_V_per_m2": 3.64, "asymmetry": 0.09, "isotope": "2H", "quadrupole_coupling_size_MHz": 0.252, "highest_NQR_line_MHz": 0.195}}}, "ground_state": {"method": "r²SCAN+rVV10", "program": "dft", "energy_above_hull_meV_per_atom": 0, "magnetic_order": "none"}, "notes_on_the_results": {"notes": ["By Löwdin's projections, N1's p orbital along the axis of Vzz holds 1.74 electrons, and the two across it 1.28 each on average; N2's p orbital along the axis of Vzz holds 1.18 electrons, and the two across it 1.57 each on average. These counts move charge from anions to cations, so they compare only between sites with like neighbours, and to about 0.03 electron. In our tests such counts followed large changes of a gradient, but not always those of about 10%."]}, "run_times": {"this_property": ["r²SCAN+rVV10 single point with electric field gradients (36 atoms, 120 k-points): 10 s on 16 vCPUs (AMD EPYC).", "r²SCAN+rVV10 single point (36 atoms, 120 k-points): 15 s on 16 vCPUs (AMD EPYC).", "Together these used 6.7 vCPU-minutes."]}}